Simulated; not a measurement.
{"formula": "Sr2Ni(BO3)2", "space_group": "C2/m", "property": "orbital make-up of the electronic states", "method": {"name": "r²SCAN+U (U = 2.4 eV on Ni), with Löwdin's projections of the states", "program": "our DFT code", "known_error": "In our tests on eleven compounds of Cr to Ni, VASP's U, which acts on other orbitals than our DFT code's, gave the d states 1 to 9 points more of the valence edge, in one made the lowest empty state another band's, and moved the d states' centre up by up to 0.4 eV and the anion's p down by up to 0.6 in the five where those were compared, while another choice of orbitals often changes a share by 10 to 60% of itself."}, "notes": ["Our DFT code projects the states on free atoms' orbitals, made orthogonal by Löwdin's method, and our own script averages over energy, so counts and shares are approximate.", "A shell's centre is the mean energy of the middle 80% of its filled states, over all its element's atoms, and its marks are the means around their 10% and 90% points. Its count includes its share of the bonds, so a formally empty shell has one too.", "What a shell has below the lowest energy that is counted, as in the 2s bands of N, O and F, is left out, so its count can be short.", "Energies are from the valence-band top, and states are counted down to −12 eV. A shell may have gaps between its marks, so its centre is a mean and needn't be a level. Weight in a distant band can pull a mark far out, and the centre too.", "The U lowers the filled states of the shell that it acts on and raises the empty ones, so these figures depend on its size.", "The shares of the highest filled and the lowest empty state are means over any states that are degenerate with them. Those within 0.3 eV can differ, since a flatter band nearby can outweigh that state.", "The rest of the states lies in shells that aren't named, such as most elements' outer s, or in no orbital, as between the atoms. Most metals' empty p shells aren't projected on, so their neighbours' counts and shares take in part of that weight.", "The empty d shell of Sr is projected on for the shares, and not for the counts.", "The d shell of Sr is wide enough to take in part of the neighbours' states, so its weight in the filled states can be too high.", "The remaining notes are on the crystal's structure and ground state.", "In our tests on oxides of divalent Mn or Ni, the gap in r²SCAN with a U was mostly too narrow, by up to 1.8 eV.", "r²SCAN+U can choose the wrong magnetic order, or give one to a crystal that really has none."], "structure": {"cell": {"a": 9.036, "b": 5.121, "c": 6.069, "beta": 118.04}, "sites": [["Sr", "4i", 0.2084, 0, 0.6859], ["Ni", "2a", 0, 0, 0], ["B", "4i", 0.4388, 0, 0.2348], ["O", "4i", 0.2706, 0, 0.1617], ["O", "8j", 0.0267, 0.2681, 0.271]], "relaxed_in": "r²SCAN+U (U = 2.4 eV on Ni)", "starting_structure": "a calculated one from the Open Quantum Materials Database"}, "values": {"filled_shells": {"Ni 3d": {"electrons_per_atom": 8.2, "centre_eV": -2.5, "lower_mark_eV": -5.1, "upper_mark_eV": -0.7}, "B 2p": {"electrons_per_atom": 1.0, "centre_eV": -4.33, "lower_mark_eV": -5.5, "upper_mark_eV": -2.5}, "O 2p": {"electrons_per_atom": 5.1, "centre_eV": -2.61, "lower_mark_eV": -5.7, "upper_mark_eV": -0.5}}, "shares_within_0.3_eV_of_the_valence_band_top_percent": {"O 2p": 78, "Ni 3d": 17, "Sr 4d": 2, "the rest": 2}, "shares_within_0.3_eV_of_the_conduction_band_bottom_percent": {"Ni 3d": 85, "O 2p": 8, "B 2p": 3, "Sr 4d": 1, "the rest": 4}, "shares_of_the_highest_filled_state_percent": {"O 2p": 87, "Ni 3d": 11, "B 2p": 1, "the rest": 1}, "shares_of_the_lowest_empty_state_percent": {"Ni 3d": 86, "O 2p": 6, "B 2p": 3, "the rest": 6}}, "ground_state": {"method": "r²SCAN+U", "program": "our DFT code", "energy_above_hull_meV_per_atom": 1, "magnetic_order": "antiferromagnetic"}, "run_times": {"this_property": ["Our DFT code, r²SCAN+U single point with density of states, 2 runs (22 atoms, 80 k-points, 693-point k-mesh for the density of states, spin-polarised): 2.6 to 2.9 min each on 16 vCPUs (AMD EPYC).", "Of these, the runs added for the analysis of the shells (methods run: r²SCAN+U) used 42 vCPU-minutes.", "Of these, the runs added for the analysis of the band edges (methods run: r²SCAN+U) used 46 vCPU-minutes.", "A calculation may also rest on runs that weren't added for it."]}}